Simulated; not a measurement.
{"formula": "CsOsOBr4", "space_group": "C2/m", "property": "effective masses", "method": {"name": "r²SCAN+rVV10 without spin–orbit coupling or phonons, as the bare bands' conductivity masses, averaged over each edge's carriers at 300 K", "program": "The DFT code and BoltzTraP2 26.3.1", "known_error": "Our tests don't cover masses that fail their checks, or that are from a gap under 0.1 eV."}, "notes": ["Carrier masses, by BoltzTraP2 on the DFT code's bands in r²SCAN+rVV10 without spin–orbit coupling, whose gap is 0.09 eV. They are averaged over the carriers in all of a band edge's valleys at 300 K, with one relaxation time, and over magnetic domains. The figures in these notes are only a guide, and aren't given as values.", "Values are capped at 50 mₑ. A heavier mass is only rough, and the interpolation's noise can make it far too light.", "The remaining notes are on the crystal's structure and ground state.", "Without a U, the gap in r²SCAN+rVV10 of a compound with moments on an open d shell can be several times too narrow.", "r²SCAN+rVV10 can choose the wrong magnetic order, or give one to a crystal that really has none."], "caution": "Some of these results are doubtful; see the notes after them.", "values": {"electron_mass_mₑ": null, "hole_mass_mₑ": null}, "structure": {"cell": {"a": 12.886, "b": 3.769, "c": 8.432, "beta": 110.66}, "sites": [["Cs", "2a", 0, 0, 0], ["Os", "2d", 0, 0.5, 0.5], ["O", "2c", 0, 0, 0.5], ["Br", "4i", 0.346, 0, 0.2145], ["Br", "4i", 0.3593, 0, 0.6379]], "relaxed_in": "r²SCAN+rVV10", "starting_structure": "a calculated one from the Open Quantum Materials Database"}, "ground_state": {"method": "r²SCAN+rVV10", "program": "dft", "energy_above_hull_meV_per_atom": 53, "magnetic_order": "antiferromagnetic"}, "notes_on_the_results": {"notes": ["Electrons: 1.43 mₑ at 4° from a, 7.63 along b and 11.1 at 4° from the normal to the ab plane, with a harmonic mean of 3.25. Their density-of-states mass, with all bands and valleys, is 3.99 mₑ. At the edge's own wavevector, the next band of its spin lies 1.67 eV higher. Among the states within 0.1 eV of the edge, that vertical distance falls to about 0.72 eV.", "Holes: 0.82 mₑ along b, 1.36 along a and 99 normal to the ab plane, with a harmonic mean of 1.53. Their density-of-states mass, with all bands and valleys, is 2.55 mₑ. At the edge's own wavevector, the next band of its spin lies 0.34 eV lower. Among the states within 0.1 eV of the edge, that vertical distance falls to about 0.13 eV.", "The magnetic cell is twice as large as the crystal's primitive cell. That folds the bands, so the next band can be the same one, brought from another wavevector.", "With a gap under 0.1 eV the masses are unsure, since a slight error in the levels could close it, or change a light mass greatly.", "The remaining notes are on the crystal's structure and ground state.", "The crystal's strongest bonds, judged by their lengths, formed layers before its relaxation, and now form a three-dimensional network.", "The ground state leaves out spin–orbit coupling, which is strong on Os, and can change or remove the moments, and with them the order and any gap.", "A further run with spin–orbit coupling ended with markedly other moments than the ground state's, which may or may not be the coupling's doing."]}, "run_times": {"this_property": ["r²SCAN+rVV10 single point with band energies, 5 runs (14 atoms, 280 k-points, spin-polarised): from 61 s (bands at 304 k-points) to 1.8 min (bands at 320 k-points) on 16 vCPUs (Intel Xeon), summing to 6.7 min.", "BoltzTraP2, band interpolation and Boltzmann transport (14 atoms, 6 bands, 608 irreducible k-points): 8 s on 4 vCPUs (AMD EPYC).", "Together these used 1.8 vCPU-hours."]}}